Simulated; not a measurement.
{"film": "fluorosilicate glass (SiOF) with 7% F", "guest": "Nb", "method": "Plane-wave PAW DFT in our DFT code, at Γ, in fixed periodic cells with one added atom of the guest. Many starts were proposed by a learned potential, and r²SCAN found every structure here, with a cutoff of 330 eV, coarse grids and a held total spin. Energies are single points at those structures, with a free spin and the program's search for lower electronic states, in r²SCAN, r²SCAN+rVV10 and PBEsol at 570 eV, and in HSE06 and DD-PBE0 at 510 eV. (The cutoffs are smooth, and the program's warnings quote their upper ends, 10% higher.) Another method may prefer another site, spin or path than r²SCAN's. DD-PBE0 is PBE0 with 1/ε∞ of exact exchange, here 0.48. A full shell with a wide gap was tested for a magnetic state only in r²SCAN. There is no spin–orbit coupling, and no thermal or zero-point term. A cell's highest filled and lowest empty Kohn–Sham levels are given where they lie at the guest, shifted for its images, which can put them outside the gap.", "cells": "The film is modelled by 5 periodic cells, with no surface, which were chosen from 12 for a low energy and a wide gap. Each was built from chosen groups, with no dangling bond, by Wooten, Winer and Weaire's bond switching on our own rough springs, at a chosen 2.1 g/cm³, so its chemistry is assumed, and a deposited film has more defects. The learned potential PET-MAD-S 1.6 then relaxed each, with or without a brief anneal, and kept whichever of 50 or more local disturbances lowered it, and r²SCAN+rVV10 relaxed it to zero stress. This record uses 3 of them.", "check_against_measurements": "We found no measured energy of solution or charge level to check these against. Ten ions' bonds in silica, two silicate glasses and As₂Se₃ were a mean of 3.7% from those in X-ray absorption, and mostly too long, which missed our mark of 3%. The measured ions have compensating charges nearby, which these lack, and six are in a glass of another composition.", "known_errors": "Cells scatter by a median 0.14 eV, and in 10 trials another seed's first search moved the stablest energy by a mean of 0.15 eV (each about 6% of a typical one), and at worst by 0.65 eV. In cells four times as large, 9 energies at charge +1 moved by a mean of 0.02 eV (about 1%), 16 at +2 by 0.10 eV (2%), and 10 at higher charges by 0.25 eV (5%), and at worst by 0.53 eV. About a tenth of charged sites have a potential that is centred away from the guest, and can be further off. VASP's r²SCAN, at the same structures, differed from 21 energies of solution by a mean of 0.04 eV (1.5%). A search twice as hard found a site over 0.1 eV lower for 16 of 81 charges, and ended that much higher for 3. Real films have rarer and deeper sites, and other defects, than a few small cells do, and their density may differ.", "film_alone": {"atoms_in_a_cell": {"Si": 36, "F": 8, "O": 68}, "density_g_per_cm3": 2.2, "r²SCAN_permittivity_at_Γ_as_a_median_of_three_cells": {"static": 3.58, "optical": 2.07}, "gap_at_Γ_eV": {"r²SCAN": 6.57, "r²SCAN+rVV10": 6.45, "PBEsol": 5.86, "HSE06": 7.68, "DD-PBE0": 10.86}}, "definitions": "An energy of solution is that of moving one atom from its own crystal (bcc Nb, relaxed in each semilocal method on a dense mesh), or from the vacuum, to the lowest site found in a cell. Any electrons go to or from the middle of that method's gap. A real contact sets another Fermi level, and each eV higher adds the charge × 1 eV, so a negative energy needn't mean that the metal dissolves. A charge is the whole cell's, and needn't be the guest's oxidation state. Its images are corrected by Kumagai and Oba's scheme. Charges from 0 to +3 were tried. A learned potential relaxed over 100 starts in a cell, in its voids and its bonds, and at each charge r²SCAN relaxed the lowest few and some others. In cell 1 r²SCAN also started from low sites found there for Ta. In cell 3 r²SCAN also started from low sites found there for Ta. The guest replaces no atom, so a slow reaction with the film could end lower. A charge has values only if r²SCAN leaves no loose electron, hole or spin in the film in at least half of the cells, though the film's own bonds may take up or give a pair of electrons. A level under 0 or over the gap lies in a band. Two of the film's atoms count as bonded up to 0.33 Å over their covalent radii's sum, unless both are Si, Ge, B or P and they share two or more N, O or C neighbours. A bond is listed as broken or made only if their distance also changes by over 0.5 Å, and a metal's contacts with metals, Si or Ge aren't listed.", "stablest_charge_at_mid-gap": {"r²SCAN": "+1", "r²SCAN+rVV10": "+1", "PBEsol": "0", "HSE06": "+1", "DD-PBE0": "+2"}, "its_mean_energy_of_solution_eV": {"from_its_crystal": {"r²SCAN": 3.62, "r²SCAN+rVV10": 3.51, "PBEsol": 3.88}, "from_the_free_atom": {"r²SCAN": -2.8, "r²SCAN+rVV10": -3.25, "PBEsol": -3.82, "HSE06": -2.78, "DD-PBE0": -3.63}}, "references'_moments_μB": {"the_free_atom": 5.0}, "mean_charge_levels_over_the_valence_edge_eV": {"r²SCAN": {"+3/+2": 0.69, "+2/+1": 2.87, "+1/0": 3.31}, "r²SCAN+rVV10": {"+3/+2": 0.72, "+2/+1": 2.85, "+1/0": 3.31}, "PBEsol": {"+3/+2": 0.82, "+2/+1": 2.32, "+1/0": 2.52}, "HSE06": {"+3/+2": 1.52, "+2/+1": 3.83, "+1/0": 4.2}, "DD-PBE0": {"+3/+2": 3.26, "+2/+1": 6.1, "+1/0": 6.58}}, "methods_agree_on": {"the_stablest_charge": false, "the_sign_from_its_crystal": true, "the_sign_from_the_free_atom": true}, "by_charge": {"0": {"mean_from_its_crystal_eV": {"r²SCAN": 3.65, "r²SCAN+rVV10": 3.61, "PBEsol": 3.88}, "mean_from_the_free_atom_eV": {"r²SCAN": -2.77, "r²SCAN+rVV10": -3.16, "PBEsol": -3.82, "HSE06": -2.42, "DD-PBE0": -1.81}, "r²SCAN_lowest_sites": {"cell 1": {"from_its_crystal_eV": 3.19, "film's_bonds_changed": {"broken": {"Si–F": 1, "Si–O": 2}, "made": {"Si–O": 1}}, "neighbours_Å": "F 1.87, O 1.87, Si 2.58, Si 2.59, O 2.65", "guest's_Bader_charge_e": 1.78, "cell's_moment_μB": 1.0, "guest's_Hirshfeld_moment_μB": 0.82, "highest_filled_level": {"over_the_film's_valence_edge_eV": 2.7, "share_on_the_guest": 0.74}, "lowest_empty_level": {"over_the_film's_valence_edge_eV": 4.89, "share_on_the_guest": 0.66}, "atoms_within_3.6_Å_of_the_guest_xyz": "F -0.52 1.74 0.44; O -0.52 -1.76 -0.36; Si 1.12 -0.38 2.29; Si 2.50 -0.34 -0.60; O -1.99 0.46 -1.69; O -0.15 0.17 3.19; O -0.04 2.01 -2.51; Si -1.28 -2.77 -1.40; F 2.53 -1.07 -2.03; Si -1.34 1.22 -2.99; O 3.22 -1.41 0.41"}, "cell 2": {"from_its_crystal_eV": 4.38, "film's_bonds_changed": {"broken": {"Si–O": 1, "Si–F": 1}}, "neighbours_Å": "F 1.88, O 1.92, O 2.38, Si 2.54, Si 2.63, O 2.69", "guest's_Bader_charge_e": 1.81, "cell's_moment_μB": 1.0, "guest's_Hirshfeld_moment_μB": 0.78, "highest_filled_level": {"over_the_film's_valence_edge_eV": 2.87, "share_on_the_guest": 0.7}, "lowest_empty_level": {"over_the_film's_valence_edge_eV": 4.87, "share_on_the_guest": 0.63}, "atoms_within_3.6_Å_of_the_guest_xyz": "F 1.28 1.22 0.66; O -1.64 -0.99 0.06; O 0.53 -1.44 1.82; Si -1.18 1.33 1.82; Si -0.77 0.53 -2.46; O 1.36 -2.29 -0.39; Si -2.95 -0.68 0.98; Si 0.98 -2.84 1.09; O -0.37 0.67 3.12; O -2.70 0.67 1.88; O 3.31 -0.36 0.58; Si 0.08 -0.86 3.33; O -2.24 -0.13 -2.78; F 0.19 -0.10 -3.59"}, "cell 3": {"from_its_crystal_eV": 3.37, "film's_bonds_changed": {"broken": {"Si–O": 2}}, "neighbours_Å": "O 1.88, O 1.90, F 2.46, Si 2.61, Si 2.64", "guest's_Bader_charge_e": 1.82, "cell's_moment_μB": 1.0, "guest's_Hirshfeld_moment_μB": 0.86, "highest_filled_level": {"over_the_film's_valence_edge_eV": 2.38, "share_on_the_guest": 0.77}, "lowest_empty_level": {"over_the_film's_valence_edge_eV": 4.57, "share_on_the_guest": 0.69}, "atoms_within_3.6_Å_of_the_guest_xyz": "O 0.18 -1.04 -1.56; O -0.11 0.15 1.89; F -1.93 -1.45 0.45; Si -1.09 1.98 -1.32; Si 1.85 1.80 0.55; O 0.11 2.31 -2.39; Si 0.56 -0.03 3.36; F 2.50 1.35 1.95; Si -0.23 -1.72 -2.99; O 1.02 3.19 0.94; O -1.29 3.33 -0.41"}}}, "+1": {"mean_from_its_crystal_eV": {"r²SCAN": 3.62, "r²SCAN+rVV10": 3.51, "PBEsol": 4.3}, "mean_from_the_free_atom_eV": {"r²SCAN": -2.8, "r²SCAN+rVV10": -3.25, "PBEsol": -3.41, "HSE06": -2.78, "DD-PBE0": -2.96}, "r²SCAN_lowest_sites": {"cell 1": {"from_its_crystal_eV": 3.7, "charge_correction_in_that_eV": 0.47, "film's_bonds_changed": {"broken": {"Si–F": 1, "Si–O": 2}, "made": {"Si–O": 1, "Si–Si": 1}}, "neighbours_Å": "F 1.87, O 1.91, O 2.25, O 2.27", "cell's_moment_μB": 2.0, "guest's_Hirshfeld_moment_μB": 1.69, "highest_filled_level": {"over_the_film's_valence_edge_eV": 1.81, "share_on_the_guest": 0.74}, "lowest_empty_level": {"over_the_film's_valence_edge_eV": 3.55, "share_on_the_guest": 0.65}, "atoms_within_3.6_Å_of_the_guest_xyz": "F -0.87 1.65 0.14; O 0.15 -1.87 -0.33; O 0.86 0.26 2.07; O -0.95 -0.04 -2.06; F 2.42 -0.81 -1.42; Si 2.41 -0.42 1.93; O -2.33 -1.52 1.42; O 0.85 1.67 -2.67; Si -2.32 -1.03 -2.10; Si -0.30 -3.00 -1.43; O -3.24 -0.56 -0.87; Si 3.41 -0.54 -0.20; Si -0.36 0.87 -3.33"}, "cell 2": {"from_its_crystal_eV": 3.83, "charge_correction_in_that_eV": 0.42, "film's_bonds_changed": "none", "neighbours_Å": "O 2.42, O 2.43, O 2.45, O 2.52", "guest's_Bader_charge_e": 0.93, "cell's_moment_μB": 4.0, "guest's_Hirshfeld_moment_μB": 3.47, "highest_filled_level": {"over_the_film's_valence_edge_eV": 3.4, "share_on_the_guest": 0.85}, "lowest_empty_level": {"over_the_film's_valence_edge_eV": 5.48, "share_on_the_guest": 0.54}, "atoms_within_3.6_Å_of_the_guest_xyz": "O -1.62 0.63 -1.69; O 1.65 -0.51 1.70; O -2.33 -0.71 0.26; O 2.44 0.28 -0.55; Si -3.00 0.13 -0.96; Si 3.05 -0.24 0.88; F 1.64 -2.70 -0.61; O -1.21 -2.60 1.55; O 1.92 -1.08 -2.66; O 0.00 2.43 -2.55; Si 2.79 0.17 -2.16; Si -2.66 -2.05 1.16; F -0.16 -0.74 3.49; Si -1.23 1.53 -3.00"}, "cell 3": {"from_its_crystal_eV": 3.33, "charge_correction_in_that_eV": 0.44, "film's_bonds_changed": {"broken": {"Si–F": 1}}, "neighbours_Å": "F 1.90, O 2.36, O 2.40, O 2.41, O 2.41, Si 2.62", "guest's_Bader_charge_e": 1.69, "cell's_moment_μB": 2.0, "guest's_Hirshfeld_moment_μB": 1.65, "highest_filled_level": {"over_the_film's_valence_edge_eV": 2.38, "share_on_the_guest": 0.7}, "lowest_empty_level": {"over_the_film's_valence_edge_eV": 4.06, "share_on_the_guest": 0.71}, "atoms_within_3.6_Å_of_the_guest_xyz": "F -0.90 1.64 -0.33; O 2.05 -1.16 0.20; O 1.97 1.26 0.52; O -2.16 -1.02 -0.31; O 0.03 -1.89 1.50; Si 0.21 -0.74 -2.51; Si 1.59 -2.33 1.28; Si 3.13 0.08 0.41; O -1.38 -1.02 -2.87; Si -2.64 -0.76 -1.92; O -0.52 1.56 3.09; Si 1.94 2.91 0.84"}}}, "+2": {"mean_from_its_crystal_eV": {"r²SCAN": 4.04, "r²SCAN+rVV10": 3.89, "PBEsol": 4.9}, "mean_from_the_free_atom_eV": {"r²SCAN": -2.39, "r²SCAN+rVV10": -2.87, "PBEsol": -2.8, "HSE06": -2.76, "DD-PBE0": -3.63}, "r²SCAN_lowest_sites": {"cell 1": {"from_its_crystal_eV": 3.91, "charge_correction_in_that_eV": 1.73, "film's_bonds_changed": "none", "neighbours_Å": "O 2.21, O 2.22, O 2.28, O 2.33, F 2.36", "guest's_Bader_charge_e": 1.61, "cell's_moment_μB": 3.0, "guest's_Hirshfeld_moment_μB": 2.59, "highest_filled_level": {"over_the_film's_valence_edge_eV": 0.88, "share_on_the_guest": 0.81}, "lowest_empty_level": {"over_the_film's_valence_edge_eV": 3.08, "share_on_the_guest": 0.72}, "atoms_within_3.6_Å_of_the_guest_xyz": "O -0.89 -1.57 1.27; O -1.39 1.69 -0.34; O 1.18 -1.95 -0.03; O -1.44 -0.33 -1.81; F 1.21 0.39 1.99; Si 0.05 -2.87 0.79; Si -2.04 1.23 -1.80; Si 2.85 -1.94 -0.30; Si -1.93 -1.36 2.56; Si -2.01 2.77 0.79; O 3.13 -0.81 -1.41"}, "cell 2": {"from_its_crystal_eV": 4.12, "charge_correction_in_that_eV": 1.84, "film's_bonds_changed": "none", "neighbours_Å": "O 2.27, F 2.28, F 2.31, O 2.35, O 2.45, O 2.52", "guest's_Bader_charge_e": 1.63, "cell's_moment_μB": 3.0, "guest's_Hirshfeld_moment_μB": 2.61, "highest_filled_level": {"over_the_film's_valence_edge_eV": 0.8, "share_on_the_guest": 0.81}, "lowest_empty_level": {"over_the_film's_valence_edge_eV": 3.25, "share_on_the_guest": 0.75}, "atoms_within_3.6_Å_of_the_guest_xyz": "O 0.29 1.46 -1.72; F 1.57 0.49 1.57; F 1.66 -1.27 -0.99; O -1.58 1.48 0.90; O -1.13 -0.53 -2.10; O -0.87 -0.47 2.32; Si -1.18 1.10 -2.43; Si -1.54 1.02 2.49; O -2.34 1.78 -1.54; Si -2.57 2.45 -0.08; Si 2.38 -0.49 2.62"}, "cell 3": {"from_its_crystal_eV": 4.08, "charge_correction_in_that_eV": 1.75, "film's_bonds_changed": "none", "neighbours_Å": "O 2.26, O 2.26, O 2.28, O 2.33, O 2.40, O 2.56", "guest's_Bader_charge_e": 1.58, "cell's_moment_μB": 3.0, "guest's_Hirshfeld_moment_μB": 2.46, "highest_filled_level": {"over_the_film's_valence_edge_eV": 1.09, "share_on_the_guest": 0.78}, "lowest_empty_level": {"over_the_film's_valence_edge_eV": 3.72, "share_on_the_guest": 0.64}, "atoms_within_3.6_Å_of_the_guest_xyz": "O -2.13 0.71 0.19; O -0.81 0.01 2.11; O 2.27 0.05 -0.13; O 0.85 2.16 0.06; O 0.38 0.19 -2.36; O -0.71 -2.41 0.54; Si 2.41 1.64 0.30; Si -2.42 0.03 1.67; O 1.81 -2.49 0.20; O -1.61 -1.35 -2.29; Si -1.17 0.04 -2.95; Si 2.75 -1.48 -0.61; Si -2.41 1.89 -0.95; O -2.08 1.24 -2.38; O -1.41 3.12 -0.74; Si 0.60 -3.42 0.75; O 2.40 -1.51 -2.18; Si 1.78 -0.34 -3.09; O -2.97 -1.44 1.42"}}}, "+3": {"mean_from_its_crystal_eV": {"r²SCAN": 6.64, "r²SCAN+rVV10": 6.39, "PBEsol": 7.01}, "mean_from_the_free_atom_eV": {"r²SCAN": 0.22, "r²SCAN+rVV10": -0.37, "PBEsol": -0.69, "HSE06": -0.44, "DD-PBE0": -1.45}, "r²SCAN_lowest_sites": {"cell 1": {"from_its_crystal_eV": 7.0, "charge_correction_in_that_eV": 3.98, "film's_bonds_changed": "none", "neighbours_Å": "O 2.07, O 2.16, O 2.17, O 2.18, O 2.28, O 2.29", "guest's_Bader_charge_e": 2.1, "cell's_moment_μB": 2.0, "guest's_Hirshfeld_moment_μB": 1.65, "highest_filled_level": {"over_the_film's_valence_edge_eV": -1.33, "share_on_the_guest": 0.72}, "lowest_empty_level": {"over_the_film's_valence_edge_eV": 0.21, "share_on_the_guest": 0.72}, "atoms_within_3.6_Å_of_the_guest_xyz": "O -0.42 1.25 -1.60; O -0.18 1.45 1.60; O 1.97 0.53 0.75; O -1.31 -1.69 -0.43; O -0.36 -1.38 1.78; O 0.48 -1.03 -1.99; Si 1.40 1.26 2.18; Si 0.42 0.42 -2.85; Si -0.42 -2.40 -1.69; Si -1.64 -2.24 1.13; Si -1.64 2.47 -1.73; Si -1.58 1.87 2.49; O 1.28 0.08 3.26; Si 0.45 -1.31 3.26; O -2.79 2.08 -0.68"}, "cell 2": {"from_its_crystal_eV": 6.68, "charge_correction_in_that_eV": 3.93, "film's_bonds_changed": "none", "neighbours_Å": "O 2.11, F 2.21, F 2.23, O 2.23, O 2.25, O 2.36, O 2.46", "guest's_Bader_charge_e": 2.16, "cell's_moment_μB": 2.0, "guest's_Hirshfeld_moment_μB": 1.67, "highest_filled_level": {"over_the_film's_valence_edge_eV": -1.29, "share_on_the_guest": 0.74}, "lowest_empty_level": {"over_the_film's_valence_edge_eV": 0.45, "share_on_the_guest": 0.72}, "atoms_within_3.6_Å_of_the_guest_xyz": "O -0.47 -1.26 1.63; F -0.65 -0.21 -2.10; F -0.86 1.88 0.85; O 0.54 -2.12 -0.43; O 2.17 -0.21 0.55; O 1.51 1.49 -1.04; O -2.41 -0.09 -0.50; Si 2.67 0.28 -0.98; Si -0.04 -2.80 0.98; O 2.20 -0.89 -1.97; Si -2.25 0.23 -2.12; Si 1.52 -2.37 -1.80; O -1.17 0.83 3.07; Si -1.94 1.86 2.10; Si -0.87 -0.75 3.24"}, "cell 3": {"from_its_crystal_eV": 6.23, "charge_correction_in_that_eV": 3.83, "film's_bonds_changed": "none", "neighbours_Å": "O 2.19, O 2.21, O 2.25, O 2.28, O 2.29, O 2.29, O 2.29", "guest's_Bader_charge_e": 2.11, "cell's_moment_μB": 2.0, "guest's_Hirshfeld_moment_μB": 1.62, "highest_filled_level": {"over_the_film's_valence_edge_eV": -1.01, "share_on_the_guest": 0.73}, "lowest_empty_level": {"over_the_film's_valence_edge_eV": 1.26, "share_on_the_guest": 0.7}, "atoms_within_3.6_Å_of_the_guest_xyz": "O -0.72 -1.91 0.81; O 1.55 -1.57 0.08; O 2.06 0.82 0.37; O 0.63 0.77 -2.05; O -1.31 -0.63 -1.77; O -1.78 1.41 0.31; O -0.58 0.45 2.17; Si -2.19 0.72 1.77; Si 2.85 -0.56 -0.18; Si -0.92 0.71 -2.69; Si 0.71 -2.80 0.87; O -2.88 -0.69 1.47; O 0.95 3.15 0.53; Si -2.40 -2.13 0.90; O -1.82 1.92 -2.20; O 2.99 -0.37 -1.76; Si -2.18 2.62 -0.78; Si 2.40 2.46 0.68; Si 2.08 0.39 -2.84"}}}}, "doubts": ["Some of these results are doubtful; see the notes after them."], "notes_on_the_results": {"doubts": ["No lower charge than the stablest was tried.", "At charge +1, the cells' sites rank quite differently in PBEsol and DD-PBE0 than in r²SCAN, so the mean there is probably too high, and its levels unsure."]}, "run_times": ["the guest's starting places, by geometry alone, 3 runs: 9 to 13 s each on 4 vCPUs (AMD EPYC 9755).", "relaxations with a learned potential, and not DFT, 24 runs (113 atoms): 7 to 31 s each on one shared H100.", "relaxations at each charge, in r²SCAN at the searches' cutoff, in our DFT code, 3 runs (113 atoms): 194 to 225 s each on one H100.", "relaxations at each charge, in r²SCAN at the searches' cutoff, in our DFT code, 9 runs (113 atoms): 123 to 1,202 s each on 4 vCPUs (AMD EPYC, AMD EPYC 9755).", "relaxations of the film with the guest taken out, in r²SCAN at the searches' cutoff, in our DFT code, 6 runs (112 atoms): 365 to 840 s each on 4 vCPUs (AMD EPYC 9755).", "single points in r²SCAN, with the search for lower states, in our DFT code, 4 runs (112 atoms): 47 to 171 s each on 8 vCPUs (AMD EPYC 9755).", "single points in r²SCAN, then r²SCAN+rVV10, then PBEsol, with the search for lower states, in our DFT code, 15 runs (112 to 113 atoms): 63 to 515 s each on 8 vCPUs (AMD EPYC, AMD EPYC 9755).", "single points in HSE06, then DD-PBE0, with the search for lower states, in our DFT code, 3 runs (112 atoms): 13 to 17 s each on one H200.", "single points in HSE06, then DD-PBE0, with the search for lower states, in our DFT code, 12 runs (113 atoms): 26 to 42 s each on one H100.", "the free atom in r²SCAN, in our DFT code (1 atoms): 62 s on 8 vCPUs (AMD EPYC).", "the free atom in r²SCAN+rVV10, in our DFT code (1 atoms): 88 s on 8 vCPUs (AMD EPYC).", "the free atom in PBEsol, in our DFT code (1 atoms): 135 s on 8 vCPUs (AMD EPYC).", "the free atom in HSE06, in our DFT code (1 atoms): 79 s on 8 vCPUs (AMD EPYC).", "the free atom in DD-PBE0, in our DFT code (1 atoms): 184 s on 8 vCPUs (AMD EPYC 9755).", "the guest's own crystal, relaxed in r²SCAN, in our DFT code (1 atoms): 11 s on 8 vCPUs (AMD EPYC).", "the guest's own crystal, relaxed in r²SCAN+rVV10, in our DFT code (1 atoms): 13 s on 8 vCPUs (AMD EPYC).", "the guest's own crystal, relaxed in PBEsol, in our DFT code (1 atoms): 10 s on 8 vCPUs (AMD EPYC)."]}